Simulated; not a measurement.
{"property": "capture of carriers at a defect's level", "host": "Hf₀.₅Zr₀.₅O₂ in hafnia's polar orthorhombic form, with Hf and Zr in alternate (001) planes", "formula": "HfZrO4", "space_group": "Pc", "defect": "an interstitial O next to an interstitial O", "symbol": "O_i–O_i", "level": "(+1/0)", "series": ["Capture at the levels of O_i–O_i in Hf₀.₅Zr₀.₅O₂ in hafnia's polar orthorhombic form, with Hf and Zr in alternate (001) planes", "Capture at the (+1/0) level of O_i in Hf₀.₅Zr₀.₅O₂ in hafnia's polar orthorhombic form, with Hf and Zr in alternate (001) planes, alone and with a neighbouring defect"], "method": "Every value is calculated by DFT, and not measured, in our plane-wave PAW DFT code. Each is under its method's name: the screened hybrid HSE06; DD-r²SCAN, which is r²SCAN with a share of 1/ε∞ = 0.205 of unscreened exact exchange; the middle-range hybrid HISS; or plain r²SCAN, whose gap is too narrow. The cell has 144 sites, on r²SCAN's lattice, with one mean-value k-point and smooth cutoffs centred on 510 eV (HSE06 and HISS) and 540 eV (DD-r²SCAN and r²SCAN). Each charge's start came from a search of many sites, shapes and spins in r²SCAN and HSE06, on an earlier build. HSE06 relaxed those starts. To find two states that a downhill path joins, one charge's structure is then given the other charge and relaxed. Each method relaxed both states at those spins, and followed each along the line through the minima, with closed shells kept unpolarised. Lower electronic states were searched for at both minima's structures, and not at the other points. The points take a looser SCF tolerance than the default, which moved a test's energy by under 0.2 meV. Where the carrier leaves its orbital on the defect, the difference of the two curves is extended as a straight line. Levels have Kumagai and Oba's correction (Phys. Rev. B 89, 195205), and count from that method's own band edges. The ions beyond the cell are added, as a second vibration that a point charge displaces, to the relaxation energies, Huang–Rhys factors, light, barriers and cross-sections. Cross-sections follow Alkauskas, Yan and Van de Walle (Phys. Rev. B 90, 075202), on each method's anharmonic curves. All take HSE06's electron–phonon coupling with the bands within 26 meV of the edge, uncorrected for the cell's charge, and a point charge's Sommerfeld factor at HSE06's harmonic mean mass. That analysis is by our own code. There is no spin–orbit coupling, dispersion term, vibrational entropy or narrowing of the gap by vibrations.", "lab_check": {"result": "This kind missed most of the marks that were set before it was compared with measurements. Only its levels passed. The figures are HSE06's, mostly for Si, Ge and GaN, and no gate oxide or silicon nitride was checked.", "levels": "Passed in HSE06 and DD-r²SCAN, and missed in the other two. 55 of 57 were found, and missed by 0.13 eV on average (10% of the gap), and by up to 0.67. DD-r²SCAN's missed by 0.13, HISS's by 0.18 and r²SCAN's by 0.28. Differences within a host missed by 0.14 eV, which is 90% of their mean size, though those over 0.2 eV had the right sign in 93% of pairs. The only three in oxides (Ga₂O₃ and ZnO) were all about 0.4 eV too shallow (34 to 71% of their depth). HSE06's gaps of GaN and AlN are 8% too narrow, and the other hybrids' 5 to 16% too wide. Oxides' gaps may be further off.", "relaxation_energies": "Missed. 20 were too large by 0.17 eV on average (53% of the measured mean), as an offset and not a factor, and the other hybrids' were larger still. In GaN about 0.07 eV of that comes from how the measured ones are defined. Changes within a host were good to 28%, and those over 0.1 eV had the right sign in 96% of pairs. Ten phonon energies were 37% too low, largely as they leave out the ions beyond the cell.", "light": "Missed. All 16 energies were too low, by 0.45 eV on average (17%; DD-r²SCAN's missed by 12% and HISS's by 11%) and by up to 1.3 in ZnO, though changes over 0.2 eV within a host all had the right sign. Ten widths in GaN were within 11% on average, but their order was unreliable.", "cross_sections": "Missed badly. 30 of 44 got a value. The 16 that release under three times their relaxation energy were off by a median factor of 10, and by up to 10⁵. The other 14 were off by a median factor of about 6,000, and by up to 10¹⁰ or more, nearly all too low, as were all 7 at attractive centres.", "barriers": "Missed. The cross-sections' own had a value for only 11, which missed by 0.02 eV on average, or as much as their size. Of the 16 classical barriers on the curves, 8 were under 0.1 eV, and the rest were 0.12 to 2.3 eV. So a high barrier or a small cross-section here doesn't show that the real capture is slow."}, "known_error": "A random sample, of 69 levels of 25 defects, was repeated in HSE06 in a cell about twice as large, at one k-point. In gaps over 2 eV the levels moved by 0.3% of the gap on average, the relaxation energies by 1.5% of their mean and the barriers by 5% of theirs. In narrower gaps those were 1.3%, 7% and 27%, the last mostly in a few cases. Cross-sections typically moved under twofold, but at worst by over 10⁵ (in Ge). By the later, fuller set of those repeats, about one in nine distances between the minima, and one in seven Huang–Rhys factors, moved by 10% or more. Searching 26 crossings in all coordinates changed their barriers by about 20% of their mean, and lowered 5 by over 0.1 eV. In a small cell, VASP's HSE06 repeated 172 sums of the two relaxation energies to 0.3% of their mean in the wider gaps, and to 0.5% in the narrower. In one more it ended in another electronic state, and was 55% higher. A barrier that rests on an extended curve is rough. Searching 61 defects again, with three times the random moves, found a lower state at 7 of their 183 stable charges (4%).", "definitions": "Q is the mass-weighted distance along the straight line from the higher charge's minimum (x = 0) to the lower's (x = 1). A charge's relaxation energy is its energy at the other's structure above its own minimum. Its phonon energy is from the cell's curvature along Q about that minimum, and its Huang–Rhys factor counts the phonons in its relaxation. A barrier on the curves is the least classical energy at which the two states meet, with the carrier at its band's edge. Tunnelling or a crossing off the line can make a real activation energy far lower, and a repulsive centre's field adds to it. Marcus's is (released − λ)²/4λ, for the mean relaxation energy λ, where the two are within twofold. A capture is inverted if it releases more than the final charge's relaxation energy. Light's energies are vertical ones, between the level and that band's edge. They're given where they lie in the gap and both charges keep the carrier on the defect, and don't show that it glows. A width is at half height, for a Gaussian. It takes one vibration along the line for all those in the cell, and so is narrower than they would give wherever soft and stiff ones both take part. A cross-section is for direct capture by many phonons alone, into one final structure, and is the coefficient over √(3kT/m), with the density-of-states mass. It leaves out capture through excited or hydrogen-like states, other vibrations, Auger capture and light, so a real one can be far larger. The carrier is taken to be in its band, though many oxides trap holes by themselves. A host's atom between the sites, with an empty site beside it, has sometimes just swung aside by about 1 Å, with its bonds whole. A small v is a vacancy.", "notes_with_values_in_HSE06_unless_they_name_another_method": ["In this host HSE06 traps a hole with no defect, about 0.35 eV from its band's edge. So a defect binds one only by as much as its level is deeper than that."], "band_gap_eV": {"HSE06": 5.62, "DD-r²SCAN": 6.33, "HISS": 6.49, "r²SCAN": 4.47}, "level_above_valence_band_eV": {"HSE06": 0.95, "DD-r²SCAN": 1.26, "HISS": 1.38, "r²SCAN": 0.34}, "distance_between_the_minima_u½Å": {"HSE06": 2.55, "DD-r²SCAN": 2.57, "HISS": 2.64, "r²SCAN": 1.92}, "longest_move_of_an_atom_Å": {"HSE06": 0.14, "DD-r²SCAN": 0.14, "HISS": 0.14, "r²SCAN": 0.12}, "part_of_each_relaxation_energy_from_ions_beyond_the_cell_eV": 0.29, "states": [{"charge": 1, "net_spin_μB": 1, "structure_in_HSE06": "One O lies 0.79 Å from a 3-fold site of O, with 1 O at 1.42 Å, 1 Zr at 2.10 Å and 1 Hf at 2.13 Å. One O lies 0.70 Å from a 3-fold site of O, with 1 O at 1.30 Å, 2 Hf at 2.16 to 2.21 Å and 1 Zr at 2.83 Å. Those two atoms are 2.59 Å apart. Of the host's other atoms, these have drawn together: O–Zr from 3.45 to 2.74 Å. Of the host's other atoms, these have drawn apart: O–Hf from 2.14 to 2.99 Å and Zr–O from 2.16 to 3.03 Å.", "relaxation_is_a_rough_one_from_an_extended_curve_in": "r²SCAN", "relaxation_energy_eV": {"HSE06": 0.99, "DD-r²SCAN": 1.06, "HISS": 1.29, "r²SCAN": 0.67}, "phonon_energy_meV": {"HSE06": 34, "DD-r²SCAN": 35, "HISS": 37, "r²SCAN": 32}, "Huang_Rhys_factor": {"HSE06": 24.0, "DD-r²SCAN": 25.0, "HISS": 30.0, "r²SCAN": 15.0}}, {"charge": 0, "net_spin_μB": 0, "structure_in_HSE06": "One O lies 0.77 Å from a 3-fold site of O, with 1 O at 1.42 Å, 2 Hf at 2.09 to 2.12 Å and 1 Zr at 2.73 Å. One O lies 0.74 Å from a 3-fold site of O, with 1 O at 1.42 Å, 2 Hf at 2.08 to 2.12 Å and 1 Zr at 2.74 Å. Those two atoms are 2.74 Å apart. Of the host's other atoms, these have drawn apart: O–Hf from 2.14 to 2.97 Å and Hf–O from 2.14 to 2.93 Å.", "relaxation_energy_eV": {"HSE06": 1.26, "DD-r²SCAN": 1.31, "HISS": 1.43, "r²SCAN": 0.88}, "phonon_energy_meV": {"HSE06": 35, "DD-r²SCAN": 35, "HISS": 36, "r²SCAN": 36}, "Huang_Rhys_factor": {"HSE06": 31.0, "DD-r²SCAN": 32.0, "HISS": 35.0, "r²SCAN": 20.0}}], "electron_capture": {"reaction": "O_i–O_i(+1) + e⁻ → O_i–O_i(0)", "centre": "attractive", "energy_released_eV": {"HSE06": 4.67, "DD-r²SCAN": 5.07, "HISS": 5.12, "r²SCAN": 4.13}, "barrier_on_the_curves_eV": {"DD-r²SCAN": "over 2.5", "HISS": "over 2.5"}, "Marcus's_barrier_eV": {"HSE06": "over 2.5", "DD-r²SCAN": "over 2.5", "HISS": "over 2.5", "r²SCAN": "over 2.5"}, "emitted_light_eV": {"HSE06": 3.41, "DD-r²SCAN": 3.76, "HISS": 3.69, "r²SCAN": 3.24}, "its_width_at_0_K_eV": {"HSE06": 0.58, "DD-r²SCAN": 0.59, "HISS": 0.61, "r²SCAN": 0.52}, "absorbed_light_that_frees_the_carrier_eV": {"DD-r²SCAN": 6.13, "HISS": 6.4}, "doubts_on_the_cross_section": "In HSE06 the capture releases over three times its relaxation energy, where one vibration gives far too little, and other routes usually take over. An attractive centre often captures much faster through its hydrogen-like states.", "direct_multiphonon_cross_section_at_300_K_cm²": {"HSE06": "under 1e-24", "DD-r²SCAN": "under 1e-24", "HISS": "under 1e-24", "r²SCAN": "under 1e-24"}, "in_HSE06": {"coupling_eV_per_u½Å": 0.0026, "coupling_taken_at": "O_i–O_i(0)", "Sommerfeld_factor_at_300_K": 9.2}}, "hole_capture": {"reaction": "O_i–O_i(0) + h⁺ → O_i–O_i(+1)", "centre": "neutral", "energy_released_eV": {"HSE06": 0.95, "DD-r²SCAN": 1.26, "HISS": 1.38, "r²SCAN": 0.34}, "barrier_rests_on_an_extended_curve_in": "DD-r²SCAN, HISS and r²SCAN", "barrier_on_the_curves_eV": {"HSE06": 0.0, "DD-r²SCAN": 0.02, "HISS": 0.0, "r²SCAN": 0.05}, "Marcus's_barrier_eV": {"HSE06": 0.01, "DD-r²SCAN": 0.0, "HISS": 0.0, "r²SCAN": 0.06}, "emitted_light_eV": {"DD-r²SCAN": 0.2, "HISS": 0.09}, "absorbed_light_that_frees_the_carrier_eV": {"HSE06": 2.21, "DD-r²SCAN": 2.57, "HISS": 2.81, "r²SCAN": 1.22}, "doubts_on_the_cross_section": "A value over 1.7e-14 cm² passes what s-wave scattering allows at 300 K, so it only shows that the capture is very fast.", "direct_multiphonon_cross_section_at_300_K_cm²": {"HSE06": 5e-14, "DD-r²SCAN": 3.6e-14, "HISS": 4.5e-14, "r²SCAN": 5.9e-15}, "its_range_among_the_hybrids_in_decades": 0.1, "in_HSE06": {"coupling_eV_per_u½Å": 0.045, "coupling_taken_at": "O_i–O_i(+1)", "Sommerfeld_factor_at_300_K": 1.0, "coefficient_at_300_K_cm³_per_s": 3.7e-07, "cross_section_cm²": {"150 K": 7.9e-14, "450 K": 3.6e-14}, "its_activation_energy_near_300_K_eV": -0.02}}, "agreement_between_methods": {"the_level_lies": {"in the gap's lower half": "HSE06, DD-r²SCAN, HISS and r²SCAN"}, "the_lower_barrier_on_the_curves_is": {"the hole's": "HSE06, DD-r²SCAN, HISS and r²SCAN"}, "the_electron's_capture_is": {"inverted": "HSE06, DD-r²SCAN, HISS and r²SCAN"}, "the_hole's_capture_is": {"not inverted": "HSE06 and r²SCAN", "inverted": "DD-r²SCAN and HISS"}, "range_of_λ_among_the_hybrids_as_percent_of_its_mean": 19}, "atoms_in_HSE06": {"orbital_that_takes_the_carrier": "By Löwdin's projections at x = 0.5 and one k-point, which can make like atoms differ, it has 44% on O3 (mostly p), 25% on O1 (mostly p) and 5% on O11 (mostly p), and 2% on the half of the atoms that is furthest from the defect.", "bonds_and_near_distances_that_change_most_Å_from_+1_to_0": ["O3–O1 1.301 → 1.422", "O3–Zr1 3.088 → 2.983", "Zr3–O3 2.175 → 2.080", "Hf1–O1 2.211 → 2.117", "Zr2–O1 2.830 → 2.745", "O3–Hf2 2.194 → 2.114"], "columns": "atom | place at x = 0, in Å from the defect's middle | move to x = 1, in Å | moments at x = 0 and 1, in μB | Bader charges likewise", "nearest_atoms": ["O1 | 1.12 -0.12 0.64 | 0.01 -0.07 0.04 | 0.33 0.00 | -0.48 -0.74", "O2 | -1.12 0.12 -0.64 | -0.09 0.00 0.01 | 0.01 0.00 | -0.71 -0.72", "O3 | 1.46 0.18 -0.58 | -0.03 0.03 -0.07 | 0.49 0.00 | -0.37 -0.70", "O4 | -1.45 0.54 0.68 | -0.06 0.00 0.02 | 0.03 0.00 | -0.72 -0.73", "Zr1 | -0.84 1.60 -2.09 | 0.03 -0.01 0.02 | 0.00 0.00 | 2.73 2.73", "Hf1 | -0.68 -1.39 0.80 | 0.04 0.04 -0.01 | 0.01 0.00 | 2.75 2.75", "Hf2 | 2.18 1.75 0.77 | -0.04 -0.13 -0.02 | 0.00 0.00 | 2.75 2.77", "O5 | -0.13 -0.31 2.71 | -0.02 -0.01 0.04 | 0.00 0.00 | -1.34 -1.34", "O6 | 0.05 -0.12 -2.79 | -0.03 0.01 -0.04 | 0.02 0.00 | -1.33 -1.34", "O7 | 2.59 0.63 2.57 | 0.00 0.01 0.05 | 0.02 0.00 | -1.35 -1.36", "O8 | -2.20 -2.23 -0.56 | 0.00 -0.01 -0.01 | 0.00 0.00 | -1.38 -1.38", "O9 | -2.63 0.54 -2.72 | -0.01 0.00 -0.01 | 0.00 0.00 | -1.36 -1.36", "O10 | 0.51 -2.40 -0.67 | 0.00 -0.02 0.01 | 0.00 0.00 | -1.40 -1.40", "Zr2 | 1.71 -1.12 3.21 | 0.00 0.00 -0.02 | 0.00 0.00 | 2.74 2.74", "O11 | 3.81 0.58 -0.01 | 0.07 0.01 0.04 | 0.04 0.00 | -1.35 -1.37", "Zr3 | 1.77 -1.29 -2.15 | 0.00 0.05 0.05 | 0.01 0.00 | 2.71 2.73"]}, "curves_in_HSE06": {"columns": "x | Q in u½Å | the cell's energy in eV above its own minimum, of O_i–O_i(+1) | of O_i–O_i(0). Brackets mark a point that the curve leaves out, as one charge's electrons are changing their state there or before it, and a dash one that wasn't obtained.", "points": ["-1.56 | -3.99 | 2.609 | 6.661", "-1.17 | -2.98 | 1.411 | 4.730", "-0.78 | -2.00 | 0.614 | 3.173", "-0.40 | -1.03 | 0.157 | 1.946", "0.00 | 0.00 | 0.000 | 0.974", "0.25 | 0.64 | 0.054 | 0.544", "0.50 | 1.27 | 0.207 | 0.240", "0.75 | 1.91 | 0.436 | 0.059", "1.00 | 2.55 | 0.708 | 0.000", "1.38 | 3.53 | (1.123) | 0.136", "1.81 | 4.60 | – | 0.594", "2.25 | 5.72 | – | 1.390", "2.72 | 6.94 | – | 2.580"]}, "host_crystal": {"primitive_cell_Å": ["0.0000 5.0511 0.0000", "-0.0077 0.0000 5.0781", "5.2654 0.0000 -0.0080"], "supercell_matrix": [[-2, 1, -1], [1, -2, -1], [-1, -2, 1]], "nearest_image_Å": 12.5, "means_over_directions_in_r²SCAN": {"optical_permittivity": 4.88, "static_permittivity": 23.6, "mean_longitudinal_optical_phonon_meV": 83}, "masses_of_one_band_and_valley_in_HSE06": {"electron": {"density_of_states": 1.8, "harmonic_mean": 1.8}, "hole": {"density_of_states": 2.5, "harmonic_mean": 1.7}}}, "notes_on_the_results": {"notes_with_values_in_HSE06_unless_they_name_another_method": ["O_i–O_i(+1) is never the lowest charge (a negative U), by at least 0.17 eV: +2 and 0 are equal at 1.10 eV from the valence band's edge."]}, "run_times": ["HSE06 relaxation and search for lower electronic states in our DFT code, 3 runs (146 atoms): 29 to 31 s each on one H100.", "HSE06 in our DFT code: both charges' relaxations, the points of both curves, and the searches for lower electronic states (146 atoms): 204 s on one H100.", "HSE06 relaxation of the perfect supercell, and band edges in the primitive cell, in our DFT code (144 atoms): 24 s on one H200.", "HSE06 electron–phonon couplings with the band edges in our DFT code (146 atoms): 137 s on one H100.", "DD-r²SCAN in our DFT code: both charges' relaxations, the points of both curves, and the searches for lower electronic states (146 atoms): 226 s on one H100.", "DD-r²SCAN relaxation of the perfect supercell, and band edges in the primitive cell, in our DFT code (144 atoms): 24 s on one H200.", "HISS in our DFT code: both charges' relaxations, the points of both curves, and the searches for lower electronic states (146 atoms): 290 s on one H100.", "HISS relaxation of the perfect supercell, and band edges in the primitive cell, in our DFT code (144 atoms): 34 s on one H200.", "r²SCAN in our DFT code: both charges' relaxations, the points of both curves, and the searches for lower electronic states (146 atoms): 1,050 s on 32 vCPUs (AMD EPYC 9755).", "r²SCAN relaxation of the perfect supercell, and band edges in the primitive cell, in our DFT code (144 atoms): 17 s on 32 vCPUs (AMD EPYC)."]}